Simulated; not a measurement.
{"formula": "ScCo4Ge6", "space_group": "I-42m", "property": "Bader charges", "method": {"name": "r²SCAN, with Bader's analysis of the density", "program": "our DFT code", "known_error": "In our tests on over 100 crystals, our DFT code's and VASP's mean charges of an element differed by 0.01 e in the median, and by about 0.3 e at most, in perchlorates, where our DFT code's match a calculation with all the electrons."}, "notes": ["A Bader charge is not an oxidation state: in a salt it's usually smaller, and in an alloy it also counts how the atoms share the space.", "Our own script averages the atoms' charges, and gives any maximum of the density on a bond between two like atoms of a non-metal or metalloid to those atoms.", "Electrons between the atoms, as in an electride, count as an atom's unless the density has a maximum there.", "The remaining notes are on the crystal's structure and ground state.", "r²SCAN puts the magnetic metals Cr, Fe and Co too low in energy beside many of their compounds, so one that has been made can seem unstable, most of all where that element is among its competing phases."], "structure": {"cell": {"a": 6.153, "c": 8.492}, "sites": [["Sc", "2a", 0, 0, 0], ["Co", "8i", 0.1813, 0.1813, 0.4205], ["Ge", "4c", 0, 0.5, 0], ["Ge", "8i", 0.1689, 0.1689, 0.7025]], "relaxed_in": "r²SCAN", "starting_structure": "a calculated one from the Alexandria database"}, "values": {"mean_charges_e": {"Sc": 1.63, "Co": -0.39, "Ge": -0.01}, "mean_basin_volumes_Å3": {"Sc": 11.2, "Co": 12.4, "Ge": 16.6}}, "ground_state": {"method": "r²SCAN", "program": "our DFT code", "energy_above_hull_meV_per_atom": 14, "magnetic_order": "none"}, "run_times": {"this_property": ["Our DFT code, r²SCAN single point with Bader charges (11 atoms, 8×8×8 k-mesh): 53 s on 4 vCPUs (AMD EPYC)."]}}